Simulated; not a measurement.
{"formula": "MnSiO3", "space_group": "I4_1/a", "property": "band gap and magnetic moments under pressure", "method": {"name": "r²SCAN+U (U = 1.7 eV on Mn), from cells of slightly less and more volume with the shape and atoms relaxed, at 0 K", "program": "dft", "known_error": "In our tests of r²SCAN on nine mostly stiff crystals without moments, the gap's dE/d ln V was on average 1.0 eV from the measured one and its dE/dP 7 meV per GPa, though a soft crystal's error per GPa can be many times that, and those tests say nothing of a magnet's slopes."}, "notes": ["The remaining notes are on the crystal's structure and ground state.", "In our tests on oxides of divalent Mn or Ni, the gap in r²SCAN with a U was mostly too narrow, by up to 1.8 eV.", "r²SCAN+U can choose the wrong magnetic order, or give one to a crystal that really has none."], "caution": "The crystal's structure or ground state is in some doubt; see the notes after the results.", "values": {"gap_slope_with_pressure_meV_per_GPa": 15.0, "gap_slope_with_log_volume_eV": -2.51, "least_direct_gap_slope_with_log_volume_eV": -2.2, "log_moment_slope_with_log_volume": 0.06, "hydrostatic_bulk_modulus_GPa": 168}, "measured": ["Measured on Mn2Si2O6 (clinopyroxene P21/c): bulk modulus 102 GPa."], "structure": {"origin_choice": 2, "cell": {"a": 11.784, "c": 11.636}, "sites": [["Mn", "8c", 0, 0, 0], ["Mn", "8e", 0, 0.25, 0.3736], ["Mn", "16f", 0.126, 0.0082, 0.2411], ["Si", "4a", 0, 0.25, 0.125], ["Si", "4b", 0, 0.25, 0.625], ["Si", "8d", 0, 0, 0.5], ["Si", "16f", 0.1266, 0.0141, 0.7402], ["O", "16f", 0.03, 0.0627, 0.8268], ["O", "16f", 0.0342, 0.1469, 0.5355], ["O", "16f", 0.0474, 0.4589, 0.3634], ["O", "16f", 0.0655, 0.3333, 0.0341], ["O", "16f", 0.1403, 0.4728, 0.5567], ["O", "16f", 0.1703, 0.0401, 0.0462]], "relaxed_in": "r²SCAN+U (U = 1.7 eV on Mn)", "starting_structure": "a calculated one from the Materials Project"}, "ground_state": {"method": "r²SCAN+U", "program": "dft", "energy_above_hull_meV_per_atom": 63, "band_gap_eV": 3.17, "magnetic_order": "ferrimagnetic"}, "notes_on_the_results": {"notes": ["With 2% less and more volume (steps of 0.02 in ln V), and the shape and atoms relaxed, in the same magnetic order, the pressure changes by +3.50 and −3.20 GPa, which is a bulk modulus of 168 GPa. Each 1% of volume changes a by 0.33% and c by 0.34%.", "The r²SCAN+U gap changes by +52 meV when squeezed and by −49 meV when stretched, so dE/d ln V is −2.51 eV and dE/dP is 15.0 meV per GPa.", "The least direct gap changes by +44 meV when squeezed and by −44 meV when stretched, so its dE/d ln V is −2.20 eV and its dE/dP is 13.1 meV per GPa.", "The integral of the spin density's size, which is 0.98 μB per atom, changes by −0.12% when squeezed and by +0.12% when stretched, so d ln m/d ln V is 0.06.", "The remaining notes are on the crystal's structure and ground state.", "The crystal lies 63 meV per atom above another structure of this formula, a measured one (COD 1544673) in space group P-1.", "Its opposed Mn moments are equal, as in an antiferromagnet, and it counts as ferrimagnetic only because no symmetry relates their sites."]}, "run_times": {"this_property": ["r²SCAN+U relaxation in a fixed cell, 5 runs (80 atoms, 4×4×4 k-mesh, spin-polarised): from 88 s (5 steps) to 2.9 min (3 steps) on 16 vCPUs, summing to 11 min.", "r²SCAN+U single point with band energies, 3 runs (80 atoms, 4×4×4 k-mesh, bands at 31 k-points, spin-polarised): 42 s to 3.1 min each on 16 vCPUs, summing to 6.3 min.", "Together these used 4.6 vCPU-hours."]}}